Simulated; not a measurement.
{"formula": "Ba2PuOsO6", "space_group": "Fm-3m", "property": "relaxed structure and formation energy", "method": {"name": "r²SCAN", "program": "dft", "known_error": "On compounds of Pa to Cm in our tests, with or without rVV10, it missed over 50 measured formation enthalpies by 0.07 to 0.08 eV per atom and 147 volumes by 2.2% on average."}, "notes": ["A learned potential took the relaxation's first steps, and DFT finished it. No distortion of lower symmetry was looked for, except any that an order of spins or orbitals brings, so the crystal may be unstable against one.", "The values with spin–orbit coupling rest on a further run, with no atom moved and the spins started along c. All the others leave it out. With Pa to Cm we haven't tested the coupling's effect on the formation energy against measurement, and it can differ much between functionals and between programs.", "The hull is built from a list of measured and predicted phases of these elements, in the same method. Most of those were relaxed by a learned potential and then loosely by DFT, which in a few left the potential's cell as it was.", "In our tests the cohesive energies of 22 transition metals missed by 0.4 eV per atom on average, and a compound carries its elements' errors in proportion.", "In our tests the cohesive energies of Th to Cm missed by up to 1 eV per atom.", "The density takes Pu's mass number as 244.", "Our list of phases has no other structure of this formula, so none was compared.", "A partly filled 5f shell has several states in r²SCAN, and a calculation can end in one that is up to 0.1 eV per atom above the lowest, with another gap and another ranking of the magnetic orders.", "The moments on plutonium are the spins alone, without the orbital moment, which opposes the spin and is usually as large or larger. The real moments on plutonium, and their order, may be quite different, or they may vanish.", "Plutonium has no stable isotope, so this crystal is radioactive.", "Without a U, r²SCAN can turn an insulating oxide or halide with moments into a metal.", "The magnetic orders were compared without spin–orbit coupling, which is strong on Os, and can change which is lowest.", "r²SCAN can give a metal moments that are too large, or that the real one lacks, and can choose the wrong order."], "values": {"formation_energy_eV_per_atom": -2.664, "energy_above_hull_meV_per_atom": 19, "cohesive_energy_eV_per_atom": 5.91, "band_gap_eV": 0.0, "states_at_fermi_level_per_eV_per_atom": null, "unenhanced_sommerfeld_coefficient_mJ_per_K2_per_mol_of_atoms": null, "density_g_per_cm3": 8.86, "volume_Å3_per_atom": 15.08, "magnetic_order": "antiferromagnetic", "kind_of_order_is_decided_in_this_method": true, "net_moment_μB_per_formula_unit": 0.0, "formation_energy_with_spin_orbit_eV_per_atom": -2.673, "band_gap_with_spin_orbit_eV": 0.0, "states_at_fermi_level_with_spin_orbit_per_eV_per_atom": null, "dimensions_of_bonding": 3, "is_polar": false, "nearest_neighbours_Å": {"Os–O": 1.98, "Pu–O": 2.25, "Ba–O": 2.99}, "neighbours": {"Ba": "12 O at 2.99 Å [BaO₁₂ cuboctahedron]", "Pu": "6 O at 2.25 Å [PuO₆ octahedron]", "Os": "6 O at 1.98 Å [OsO₆ octahedron]", "O": "1 Os at 1.98 Å, 1 Pu at 2.25 Å and 4 Ba at 2.99 Å"}, "shortest_distances_of_other_pairs_Å": {"Ba–Pu": 3.66, "Ba–Os": 3.66}, "lowest_mixture_of_other_formulas": [{"formula": "Ba5Os2O10", "space_group": "Cc", "share_of_atoms": 0.68, "formation_energy_eV_per_atom": -2.366, "structure_is_by_analogy": true}, {"formula": "PuO2", "space_group": "Fm-3m", "share_of_atoms": 0.3, "formation_energy_eV_per_atom": -3.581, "structure_is_from": "the Materials Project"}, {"formula": "Os", "share_of_atoms": 0.02}], "energy_above_that_mixture_meV_per_atom": 19}, "structure": {"cell": {"a": 8.45}, "sites": [["Ba", "8c", 0.25, 0.25, 0.25], ["Pu", "4a", 0, 0, 0], ["Os", "4b", 0.5, 0.5, 0.5], ["O", "24e", 0.2658, 0, 0]], "relaxed_in": "r²SCAN", "before_relaxation": {"source": "a calculated one from the Alexandria database", "space_group": "Fm-3m", "cell": {"a": 8.453}, "sites": [["Ba", "8c", 0.25, 0.25, 0.25], ["Pu", "4a", 0, 0, 0], ["Os", "4b", 0.5, 0.5, 0.5], ["O", "24e", 0.2599, 0, 0]]}}, "notes_on_the_results": {"notes": ["Through its 12 O, Ba shares faces with 6 Ba, 4 Pu and 4 Os, and corners with 12 Ba. Through its 6 O, Pu shares faces with 8 Ba, and corners with 6 Os. Through its 6 O, Os shares faces with 8 Ba, and corners with 6 Pu.", "The formation energy is relative to bcc Ba, distorted δ-Pu (not its usual form, antiferromagnetic in r²SCAN, unlike the real metal), hcp Os and O₂ molecules.", "In its magnetic order, a distortion strains the crystal by up to 0.6%, which is averaged out in the structure that is given. Before that averaging, Pu has 6 O (4 at 2.24 and 2 at 2.27 Å).", "It has no gap, as the valence and conduction bands overlap, by at least 0.09 eV. r²SCAN puts the filled 5f levels of plutonium too high and the empty ones too low, which can close a gap.", "With spin–orbit coupling it has no gap, as the valence and conduction bands overlap by at least 0.07 eV. Without it there is none, as they overlap by at least 0.09 eV. The two overlaps come from different k-points, so a change in them needn't all be the coupling's.", "No value is given for the states at the Fermi level or the Sommerfeld coefficient, since the states vary too steeply with energy there for an average to describe them."]}, "run_times": {"relaxation_and_ground_state": ["The learned potential PET-OMat, first guess at the structure, which DFT may not use (10 atoms): 8 s on 4 vCPUs (AMD EPYC).", "r²SCAN single point, 10 runs (spin-polarised): from 11 s (10 atoms, 128 k-points, light settings) to 2.4 min (40 atoms, 32 k-points, light settings) on 4 vCPUs (Intel Xeon), summing to 7.5 min.", "r²SCAN single point, 2 runs (20 atoms, 294 k-points, spin-polarised): 48 to 50 s each on 16 vCPUs (Intel Xeon).", "r²SCAN relaxation, 3 runs (spin-polarised): from 29 s (10 atoms, 7×7×7 k-mesh, 6 steps) to 4.4 min (20 atoms, 150 k-points, 9 steps) on 16 vCPUs (Intel Xeon), summing to 7.7 min.", "r²SCAN single point with band energies, 3 runs (20 atoms, 294 k-points, spin-polarised): from 72 s (bands at 23 k-points) to 2.6 min (bands at 258 k-points) on 16 vCPUs (Intel Xeon), summing to 5.3 min.", "r²SCAN single point with density of states (20 atoms, 64 k-points, 512-point k-mesh for the density of states, spin-polarised): 41 s on 16 vCPUs (Intel Xeon).", "r²SCAN+SOC single point with density of states (20 atoms, 64 k-points, 512-point k-mesh for the density of states): 6.3 min on 16 vCPUs (Intel Xeon).", "r²SCAN+SOC single point with band energies (20 atoms, 64 k-points, bands at 11 k-points): 4.5 min on 16 vCPUs (Intel Xeon).", "Together these used 7.5 vCPU-hours."]}}